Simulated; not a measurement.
{"formula": "K6Yb3P5S20", "space_group": "C2/c", "property": "band gap", "units": {"band gap": "eV", "least direct gap": "eV"}, "notes": ["A calculated gap leaves out vibrations, spin–orbit coupling and excitons, unless its method names them. A gap of 0 means none, or one under 0.05 eV.", "The starting structure is a measured one from the Crystallography Open Database, with 136 atoms in the primitive cell.", "Each ground state has the lowest of a few collinear magnetic orders, which needn't be the real crystal's.", "A method without structure_from relaxed the crystal itself. Its time sums all of its runs on this crystal, with any search of magnetic orders. A method with structure_from starts from that ground state, whose runs its time leaves out, and so does one with relaxed_again_from, which then relaxes the crystal by its own method. Runs on elements and free atoms, which many crystals share, are mostly left out too. Machines differ, so like runs' times can differ severalfold. K-points are counted before symmetry."], "notes_on_several_methods": [{"methods": ["LDA", "BLYP", "PBE", "PBEsol", "revPBE", "RPBE", "PBE+D3", "revPBE+D3"], "note": "The ground state's runs didn't search the filling of the open d or f shell, so a state of lower energy, perhaps with a gap, may have been missed."}], "calculated": {"the local density approximation": [{"method": "LDA", "program": "our DFT code", "values": {"band gap": 0.0}, "magnetic_order": "ferromagnetic, undecided", "vCPU_hours": 6290, "longest_run": "Our DFT code, LDA single point (136 atoms, 12 k-points, spin-polarised, light settings): 16 h on 32 vCPUs (Intel Xeon)"}], "GGAs": [{"method": "BLYP", "program": "our DFT code", "values": {"band gap": 0.0}, "magnetic_order": "ferromagnetic, undecided", "vCPU_hours": 6301, "longest_run": "Our DFT code, BLYP relaxation (136 atoms, 12 k-points, spin-polarised, 11 steps): 10 h on 32 vCPUs (AMD EPYC)"}, {"method": "PBE", "program": "our DFT code", "values": {"band gap": 0.0}, "magnetic_order": "ferromagnetic, undecided", "vCPU_hours": 6198, "longest_run": "Our DFT code, PBE relaxation (136 atoms, 12 k-points, spin-polarised, 10 steps): 8.8 h on 32 vCPUs (AMD EPYC)"}, {"method": "PBEsol", "program": "our DFT code", "notes": ["PBEsol puts Yb's filled 4f levels too high, which narrows the gap of a compound of divalent Yb or closes it, and its volume can be 10% too small."], "values": {"band gap": 0.0}, "magnetic_order": "ferromagnetic, undecided", "vCPU_hours": 6710, "longest_run": "Our DFT code, PBEsol relaxation (136 atoms, 12 k-points, spin-polarised, 8 steps): 18 h on 32 vCPUs (Intel Xeon)"}, {"method": "revPBE", "program": "our DFT code", "values": {"band gap": 0.0}, "magnetic_order": "ferromagnetic, undecided", "vCPU_hours": 7124, "longest_run": "Our DFT code, revPBE relaxation (136 atoms, 12 k-points, spin-polarised, 11 steps): 9.8 h on 32 vCPUs (AMD EPYC)"}, {"method": "RPBE", "program": "our DFT code", "values": {"band gap": 0.0}, "magnetic_order": "ferromagnetic, undecided", "vCPU_hours": 6713, "longest_run": "Our DFT code, RPBE relaxation (136 atoms, 12 k-points, spin-polarised, 10 steps): 9.7 h on 32 vCPUs (AMD EPYC)"}], "GGAs with dispersion forces": [{"method": "PBE+D3", "program": "our DFT code", "values": {"band gap": 0.0}, "magnetic_order": "ferromagnetic, undecided", "vCPU_hours": 6919, "longest_run": "Our DFT code, PBE+D3 single point, with its SCF unconverged (136 atoms, 30 k-points, spin-polarised): 10 h on 32 vCPUs (Intel Xeon)"}, {"method": "revPBE+D3", "program": "our DFT code", "caution": "Some of these results are doubtful; see the notes after them.", "values": {"band gap": 0.0}, "magnetic_order": "ferromagnetic, undecided", "vCPU_hours": 7703, "longest_run": "Our DFT code, revPBE+D3 relaxation (136 atoms, 12 k-points, spin-polarised, 12 steps): 15 h on 32 vCPUs (Intel Xeon)", "notes_on_the_results": {"notes": ["Its relaxation moved far from the starting structure, so its bonding may differ from the real crystal's."]}}], "meta-GGAs": [{"method": "r²SCAN+D3", "program": "our DFT code", "notes": ["r²SCAN binds trivalent Yb too weakly, by about 0.6 eV for each Yb atom beyond its usual error, and a compound of divalent Yb too weakly as well, in our tests against measurement. It also puts Yb's filled 4f levels too high, which narrows the gap of a compound of divalent Yb or closes it."], "values": {"band gap": 0.16, "least direct gap": 0.16}, "magnetic_order": "ferrimagnetic, undecided", "vCPU_hours": 5063, "longest_run": "Our DFT code, r²SCAN+D3 single point (136 atoms, 12 k-points, spin-polarised): 17 h on 32 vCPUs (Intel Xeon)"}, {"method": "r²SCAN+rVV10", "program": "our DFT code", "notes": ["r²SCAN binds trivalent Yb too weakly, by about 0.6 eV for each Yb atom beyond its usual error, and a compound of divalent Yb too weakly as well, in our tests against measurement. It also puts Yb's filled 4f levels too high, which narrows the gap of a compound of divalent Yb or closes it."], "values": {"band gap": 0.17, "least direct gap": 0.17}, "magnetic_order": "ferrimagnetic, undecided", "vCPU_hours": 5731, "longest_run": "Our DFT code, r²SCAN+rVV10 single point (136 atoms, 12 k-points, spin-polarised): 20 h on 32 vCPUs (Intel Xeon)"}, {"method": "r²SCAN+rVV10, corrected for spin–orbit coupling", "program": "our DFT code", "structure_from": "r²SCAN+rVV10", "spin_orbit_shift_from": {"band gap": "r²SCAN+rVV10+SOC in our DFT code"}, "notes": ["r²SCAN binds trivalent Yb too weakly, by about 0.6 eV for each Yb atom beyond its usual error, and a compound of divalent Yb too weakly as well, in our tests against measurement. It also puts Yb's filled 4f levels too high, which narrows the gap of a compound of divalent Yb or closes it."], "caution": "Some of these results are doubtful; see the notes after them.", "values": {"band gap": 0.11}, "vCPU_hours": 153, "longest_run": "Our DFT code, r²SCAN+rVV10+SOC single point with band energies (136 atoms, 4 k-points, bands at 12 k-points): 4.8 h on 32 vCPUs (AMD EPYC)", "notes_on_the_results": {"notes": ["The edges weren't searched for, so the gap with it may be narrower. That change is small, as is the mean one in the direct gaps, so these bands are taken not to be inverted by it."]}}], "functionals with a Hubbard U": [{"method": "r²SCAN+U, with Yb³⁺ and U = 5 eV", "program": "our DFT code", "structure_from": "r²SCAN+rVV10", "magnetic_order_of_its_ground_state": "ferrimagnetic, undecided", "is_fitted_to_such_measurements": true, "notes": ["This method tends to put a trivalent ion's 4f levels too low against an anion's states. At U = 5 eV, measured gaps put that error at 1.5 to 2.5 eV for the empty levels of four oxides. Filled levels seem at least as far off, and the error may be different beside other anions.", "The U of 5 eV was chosen here among published values, partly by the measured gaps of the lanthanides' sesquioxides, which may have included this crystal."], "values": {"band gap": 0.81}, "vCPU_hours": 70, "longest_run": "Our DFT code, r²SCAN+U ground state and band edges, after a search of 4f occupations in PBEsol+U (136 atoms, 3 k-points, spin-polarised): 2.2 h on 32 vCPUs (Intel Xeon)"}]}, "without_a_value": [{"methods": ["r²SCAN in our DFT code", "AM05 in VASP", "BEEF-vdW in VASP", "vdW-DF2 in VASP", "rev-vdW-DF2 in VASP", "optB86b-vdW in VASP", "optB88-vdW in VASP", "vdW-DF-cx in VASP", "vdW-DF3-opt2 in VASP", "rVV10 in VASP", "LAK in VASP", "PBEsol in VASP", "r²SCAN in VASP", "r²SCAN in ABINIT", "PBE in VASP", "SCAN in VASP", "revTPSS in VASP", "MS2 in VASP", "r²SCAN-L in VASP"], "why": "It gave no result. It was stopped before it finished."}, {"methods": ["HSE06 in our DFT code", "HSE06+D3 in our DFT code", "HSEsol in our DFT code", "PBE0 in our DFT code", "B3LYP in our DFT code", "r²SCAN0 in our DFT code"], "why": "It gave no result. For this cell, the hybrid's levels need more than 48 GiB of memory, and no run with more gave a result here."}, {"methods": ["r²SCANh in our DFT code"], "why": "It gave no result. The electrons did not reach self-consistency."}, {"methods": ["OFR2 in VASP"], "why": "Our set-up doesn't run it."}, {"methods": ["QSGW with the vertex", "QSGW", "evGW₀", "G₀W₀ (start: r2SCAN)", "G₀W₀ (start: HSE06)", "G₀W₀ (start: PBE)", "spin-polarised G₀W₀ (start: r2SCAN)", "spin-polarised G₀W₀ (start: HSE06)", "G₀W₀ with spin–orbit coupling", "G₀W₀ with the Bethe–Salpeter equation", "DFT+DMFT", "DMFT on the frontier bands", "the Hubbard-I limit", "the gap with temperature", "an optimally tuned hybrid", "a range-separated dielectric-dependent hybrid", "a dielectric-dependent hybrid", "HSE06 with spin–orbit coupling", "linear response for U and V", "linear response for U and V in r²SCAN", "ACBN0", "the DFT-1/2 method", "the GLLB-SC potential", "the mBJ potential", "a meta-GGA made for gaps (functional: TASK)", "a meta-GGA made for gaps (functional: mTASK)", "a meta-GGA made for gaps (functional: HLE17)", "a meta-GGA made for gaps (functional: LAK)", "a study of the band edges with spin–orbit coupling", "an absorption spectrum", "spin-polarised G₀W₀ (start: r2SCAN+U)", "DFT+DMFT (bands: pbesol)"], "why": "It wasn't run, since the ground state that it starts from stopped without a result."}, {"methods": ["a middle-range hybrid", "a hybrid functional (hybrid: HSE06)", "a hybrid functional (hybrid: PBE0)", "a hybrid functional (hybrid: B3LYP)", "a hybrid functional (hybrid: r2SCANh)", "a hybrid functional (hybrid: r2SCAN0)", "a long-range corrected hybrid (hybrid: CAM-B3LYP)", "a long-range corrected hybrid (hybrid: LC-wPBE)"], "why": "It gave no result. For this cell, the quick way to the hybrid's levels needs more memory than its run had here, and the other way might outlast the hours that it's given."}]}